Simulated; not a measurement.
{"formula": "TlAcSnCl6", "space_group": "P4_2nm", "property": "Bader charges", "method": {"name": "r²SCAN+rVV10, with Bader's analysis of the density", "program": "our DFT code", "known_error": "In our tests on over 100 crystals, our DFT code's and VASP's mean charges of an element differed by 0.01 e in the median, and by about 0.3 e at most, in perchlorates, where our DFT code's match a calculation with all the electrons."}, "notes": ["A Bader charge is not an oxidation state: in a salt it's usually smaller, and in an alloy it also counts how the atoms share the space.", "Our own script averages the atoms' charges, and gives any maximum of the density on a bond between two like atoms of a non-metal or metalloid to those atoms.", "The values leave out spin–orbit coupling.", "The remaining notes are on the crystal's structure and ground state.", "Without spin–orbit coupling, the gap in r²SCAN+rVV10 of a halide of Tl or Pb is typically about 10% too narrow.", "With spin–orbit coupling a gap in r²SCAN+rVV10 is usually too narrow, so it needn't be nearer the real one than the gap without."], "structure": {"cell": {"a": 6.867, "c": 13.483}, "sites": [["Tl", "2a", 0, 0, 0], ["Ac", "2a", 0, 0, 0.333], ["Sn", "2a", 0, 0, 0.6663], ["Cl", "4c", 0.1822, 0.1822, 0.5034], ["Cl", "4c", 0.2087, 0.2087, 0.1802], ["Cl", "4c", 0.2044, 0.2044, 0.819]], "relaxed_in": "r²SCAN+rVV10", "starting_structure": "a calculated one from the Alexandria database"}, "values": {"mean_charges_e": {"Tl": 0.77, "Ac": 2.27, "Sn": 1.39, "Cl": -0.74}, "mean_basin_volumes_Å3": {"Tl": 32.1, "Ac": 25.2, "Sn": 22.6, "Cl": 36.6}}, "ground_state": {"method": "r²SCAN+rVV10", "program": "our DFT code", "energy_above_hull_meV_per_atom": 139, "magnetic_order": "none"}, "notes_on_the_results": {"notes": ["The basins leave out 6% of the cell, where the density is under 0.001 electrons per bohr³."]}, "run_times": {"this_property": ["Our DFT code, r²SCAN+rVV10 single point with Bader charges (18 atoms, 64 k-points): 2.0 min on 4 vCPUs (Intel Xeon)."]}}